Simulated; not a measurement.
{"formula": "K2Cr4O13", "space_group": "Pc", "property": "Bader charges", "method": {"name": "r²SCAN, with Bader's analysis of the density", "program": "our DFT code", "known_error": "In our tests on over 100 crystals, our DFT code's and VASP's mean charges of an element differed by 0.01 e in the median, and by about 0.3 e at most, in perchlorates, where our DFT code's match a calculation with all the electrons."}, "notes": ["Sites are numbered by element in the order of the structure's list, and are given only where an element's atoms differ by 0.05 e or more.", "A Bader charge is not an oxidation state: in a salt it's usually smaller, and in an alloy it also counts how the atoms share the space.", "Our own script averages the atoms' charges, and gives any maximum of the density on a bond between two like atoms of a non-metal or metalloid to those atoms.", "The remaining notes are on the crystal's structure and ground state.", "The gap in r²SCAN is typically 20 to 30% too narrow, by our tests."], "structure": {"cell": {"a": 8.648, "b": 7.507, "c": 9.29, "beta": 93.08}, "sites": [["K", "2a", 0, 0.0967, 0], ["K", "2a", 0.2545, 0.3991, 0.6345], ["Cr", "2a", 0.2888, 0.0671, 0.2767], ["Cr", "2a", 0.6168, 0.3927, 0.9928], ["Cr", "2a", 0.6351, 0.072, 0.232], ["Cr", "2a", 0.9438, 0.4296, 0.3686], ["O", "2a", 0.0912, 0.4401, 0.8872], ["O", "2a", 0.1481, 0.0683, 0.7414], ["O", "2a", 0.2729, 0.238, 0.1739], ["O", "2a", 0.2923, 0.1225, 0.4427], ["O", "2a", 0.467, 0.0479, 0.74], ["O", "2a", 0.4649, 0.3981, 0.8913], ["O", "2a", 0.5982, 0.4704, 0.6179], ["O", "2a", 0.6375, 0.2159, 0.3544], ["O", "2a", 0.6393, 0.1753, 0.0636], ["O", "2a", 0.7793, 0.0558, 0.7544], ["O", "2a", 0.7763, 0.4345, 0.8991], ["O", "2a", 0.9295, 0.3511, 0.208], ["O", "2a", 0.9626, 0.2727, 0.4841]], "relaxed_in": "r²SCAN", "starting_structure": "a measured one from the Crystallography Open Database"}, "values": {"mean_charges_e": {"K": 0.91, "Cr": 2.18, "O": -0.81}, "charges_of_unlike_sites_e": {"O1": -0.84, "O2": -0.84, "O3": -0.82, "O4": -0.8, "O5": -0.95, "O6": -0.7, "O7": -0.66, "O8": -0.68, "O9": -0.98, "O10": -0.71, "O11": -0.96, "O12": -0.82, "O13": -0.79}, "mean_basin_volumes_Å3": {"K": 19.7, "Cr": 7.3, "O": 17.7}}, "ground_state": {"method": "r²SCAN", "program": "our DFT code", "energy_above_hull_meV_per_atom": 22, "magnetic_order": "none"}, "run_times": {"this_property": ["Our DFT code, r²SCAN single point with Bader charges (38 atoms, 75 k-points): 54 s on 16 vCPUs (AMD EPYC)."]}}